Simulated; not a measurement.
{"formula": "Bi2MnTe4", "space_group": "R-3m", "property": "the optical frequencies, with the atoms that move in each", "method": {"name": "lattice dynamics at Γ, starting from the crystal as relaxed in r²SCAN+D4", "program": "our DFT code", "run_in": "r²SCAN+D4", "as_run": ["Our DFT code calculated the vibrations at Γ from displacements in r²SCAN+D4, for the relaxed crystal, in its magnetic order."], "in_general": "The harmonic frequencies at the zone centre of the primitive cell are calculated in the ground state's own method and magnetic order, for a metal or an insulator. They leave out the longitudinal shift, anharmonicity and the rest of the zone, so they can't show that a crystal is stable. Against 15 or more crystals' measurements, r²SCAN's and HSE06's highest frequency was typically 2 or 3% off, more if soft. Our DFT code gives the force constants, or VASP the forces on displaced atoms, from which our own scripts take them. The scripts impose the crystal's symmetry and the acoustic sum rule, and find the modes."}, "notes": ["Our DFT code calculated the vibrations at Γ from displacements in r²SCAN+D4, for the relaxed crystal, in its magnetic order."], "values": {"lowest_optical_vibration_at_Γ_in_cm⁻¹": 28, "highest_vibration_at_Γ_without_the_longitudinal_shift_in_cm⁻¹": 157}, "structure": {"cell": {"a": 4.317, "c": 41.935}, "sites": [["Bi", "6c", 0, 0, 0.4213], ["Mn", "3a", 0, 0, 0], ["Te", "6c", 0, 0, 0.1292], ["Te", "6c", 0, 0, 0.2964]], "relaxed_in": "r²SCAN+D4", "starting_structure": "a measured one from the Crystallography Open Database"}, "notes_on_the_results": {"notes": ["Optical vibrations at Γ in cm⁻¹, each with the element that has the largest share of its kinetic energy: 28 (×2, 65% Bi), 47 (54% Bi), 54 (×2, 55% Te), 69 (×2, 82% Te), 86 (80% Te), 94 (×2, 58% Te), 109 (×2, 83% Te), 120 (100% Te), 127 (×2, 60% Mn), 137 (41% Te), 152 (54% Te), 157 (50% Mn). In a polar crystal these are the transverse frequencies.", "Each element's frequency in cm⁻¹, if one of its atoms moved in every primitive cell, all in step, with the other atoms held, as a root mean square over sites and directions: Bi 77, Mn 122 and Te 92. The root mean square of all the frequencies at Γ, with the three acoustic ones as zero, is 93 cm⁻¹."]}, "run_times": {"this_calculation": ["Our DFT code, r²SCAN+D4 finite-difference Γ-point phonons with their ground state, 2 runs (14 atoms, spin-polarised): 3.9 min (49 k-points) and 19 min (256 k-points) on 16 vCPUs (AMD EPYC)."]}}